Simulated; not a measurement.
{"formula": "BiSe2", "space_group": "C2/m", "property": "relaxed structure and formation energy", "method": {"name": "r²SCAN+rVV10", "program": "dft", "known_error": "On layered crystals in our tests, it missed measured formation enthalpies by 0.08 eV per atom and volumes by 1.9% on average. Its competing phases and elements may have used one too. Put on one zero, their energies agreed within 0.13 meV per atom in nine of ten, but about one magnetic run in fifty ended in another state."}, "notes": ["The values with spin–orbit coupling rest on a further run, with no atom moved. All the others leave it out. In our tests on four compounds of Pb, formation energies lay 0.12 eV per atom below measured enthalpies on average without the coupling, and 0.03 below with it.", "The hull is built from a list of measured and predicted phases of these elements, in the same method. Most of those were relaxed by a learned potential and then loosely by DFT, which in a few left the potential's cell as it was.", "Without spin–orbit coupling, which lowers free atoms of Tl, Pb, Bi and Po, the cohesive energy is too high.", "A label such as Se1 counts that element's sites, in the structure's order.", "The formation energy is relative to rhombohedral Bi and trigonal Se.", "Without spin–orbit coupling, the gap in r²SCAN+rVV10 of a compound of Pb, Bi or Po can be far wider than the real one, as it is in PbTe and Bi₂Te₃.", "With spin–orbit coupling a gap in r²SCAN+rVV10 is usually too narrow, so it needn't be nearer the real one than the gap without."], "values": {"formation_energy_eV_per_atom": -0.304, "energy_above_hull_meV_per_atom": 62, "cohesive_energy_eV_per_atom": 2.95, "band_gap_eV": 1.02, "gap_is_direct": false, "least_direct_gap_eV": 1.23, "density_g_per_cm3": 6.73, "volume_Å3_per_atom": 30.19, "magnetic_order": "none", "formation_energy_with_spin_orbit_eV_per_atom": -0.22, "band_gap_with_spin_orbit_eV": 0.65, "least_direct_gap_with_spin_orbit_eV": 0.79, "dimensions_of_bonding": 2, "is_polar": false, "nearest_neighbours_Å": {"Se–Se": 2.42, "Bi–Se": 2.71}, "neighbours": {"Bi": "7 Se (5 at 2.71 to 2.99 and 2 at 3.54 Å)", "Se1": "3 Bi (1 at 2.71 and 2 at 2.91 Å)", "Se2": "1 Se at 2.42 Å and 4 Bi (2 at 2.99 and 2 at 3.54 Å)"}, "lowest_mixture_of_other_formulas": [{"formula": "Bi2Se3", "space_group": "R-3m", "share_of_atoms": 0.833, "formation_energy_eV_per_atom": -0.439, "structure_is_from": "the Materials Project"}, {"formula": "Se", "share_of_atoms": 0.167}], "energy_above_that_mixture_meV_per_atom": 62}, "structure": {"cell": {"a": 15.472, "b": 4.196, "c": 5.863, "beta": 107.83}, "sites": [["Bi", "4i", 0.1324, 0, 0.4329], ["Se", "4i", 0.292, 0, 0.7922], ["Se", "4i", 0.4396, 0, 0.3109]], "relaxed_in": "r²SCAN+rVV10", "before_relaxation": {"source": "a calculated one from the Alexandria database", "space_group": "P-1", "cell": {"a": 4.243, "b": 6.324, "c": 8.102, "alpha": 70.3, "beta": 74.95, "gamma": 89.44}, "sites": [["Bi", "2i", 0.1359, 0.4482, 0.2328], ["Se", "2i", 0.2958, 0.7821, 0.8979], ["Se", "2i", 0.4385, 0.3182, 0.6242]]}}, "notes_on_the_results": {"notes": ["DFT reaches this structure both by itself and after a learned potential has taken the relaxation's first steps. No distortion of lower symmetry was looked for, except any that an order of spins or orbitals brings, so the crystal may be unstable against one.", "The crystal's relaxation began in space group P-1 with 6 atoms in the primitive cell, and ended within 0.03 Å of the higher symmetry of space group C2/m.", "Through its 7 Se, Bi shares faces with 3 Bi, and edges with 4 Bi.", "The strongest bonds, judged by their lengths, form layers, and the shortest contact between those is Se–Se at 3.19 Å.", "Another structure of this formula, one from the Materials Project in space group C2/m too but with its atoms arranged differently, lies 47 meV per atom below the crystal. That structure has a formation energy of −0.350 eV per atom and 27.8 Å³ per atom, and is listed with 12 atoms in its primitive cell. On its own mesh of k-points, that structure's gap is 1.1 eV in r²SCAN+rVV10.", "No moments survive from a start with parallel spins.", "The band gap is indirect, from Γ to the zone-boundary point k = (0, 0, 0.5). The least direct gap lies at Γ. Here k is in the reciprocal axes of the conventional cell."]}, "run_times": {"relaxation_and_ground_state": ["The learned potential PET-MAD, first guess at the structure, which DFT may not use (6 atoms): 12 s on 4 vCPUs (Intel Xeon).", "r²SCAN+rVV10 single point, 3 runs (6 atoms): from 10 s (45 k-points) to 18 s (54 k-points, spin-polarised) on 4 vCPUs (AMD EPYC), summing to 46 s.", "r²SCAN+rVV10 relaxation, 3 runs (6 atoms): from 10 s (45 k-points, 9 steps) to 22 s (240 k-points, 9 steps) on 16 vCPUs (AMD EPYC), summing to 47 s.", "r²SCAN+rVV10 relaxation (6 atoms, 45 k-points, 7 steps): 20 s on 4 vCPUs (AMD EPYC).", "r²SCAN+rVV10 single point with band energies (6 atoms, 60 k-points, bands at 200 k-points): 11 s on 16 vCPUs (AMD EPYC).", "r²SCAN+rVV10 single point with band energies (6 atoms, 60 k-points, bands at 29 k-points): 12 s on 4 vCPUs (AMD EPYC).", "r²SCAN+rVV10+SOC single point with band energies, 2 runs (6 atoms, 45 k-points): 10 s (bands at 13 k-points) and 12 s (with a search for the band edges over many further k-points) on 16 vCPUs (AMD EPYC).", "Together these used 27 vCPU-minutes."]}}